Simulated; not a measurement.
{"formula": "CdGeAsP", "space_group": "Cc", "property": "point defect", "of": {"defect": "Sb on Ge's site"}, "method": {"name": "HSE06 supercell at one k-point, with the atoms held where r²SCAN left them after a search in PBEsol, and corrected for its size", "program": "VASP 6.6.1, with our DFT code for the band gap and the permittivities, and pydefect 0.10.1 for the correction", "known_error": "Twenty donors' levels were 0.13 eV from measured ones on average, but the eight deeper than 0.1 eV were 0.3 off and the worst 1.2."}, "notes": ["Charges from +1 to −1 were calculated, in a supercell of 48 atoms whose images lie 10.8 Å apart. There, at one mean-value k-point, away from Γ, VASP relaxed seven defect structures with PBEsol, and then, with r²SCAN, the best at each charge that the defect held. A relaxation stops, often at its first step in the second functional, once it is predicted to gain under 4 meV more in the first or 8 meV in the second, and that gain is counted. One that runs out of steps may have up to 50 meV left. The size correction (after Kumagai and Oba) uses a static permittivity of 14.8 to 14.9 by axis.", "Only the nearest neighbours are listed, so longer bonds may be left out.", "A shallow level's depth isn't the hybrid's own, since the model takes its mass and permittivity from the study in r²SCAN."], "values": {"host_band_gap_eV": 1.03, "stable_charges": [1, 0], "transition_levels": [{"charges": "+1/0", "above_valence_band_eV": 1.03, "below_conduction_band_eV": 0.0, "kind": "shallow donor"}]}, "structure": {"cell": {"a": 8.302, "b": 8.304, "c": 6.871, "beta": 126.49}, "sites": [["Cd", "4a", 0, 0.1343, 0], ["Ge", "4a", 0.0128, 0.3795, 0.5005], ["As", "4a", 0.1481, 0.1378, 0.7493], ["P", "4a", 0.1182, 0.3931, 0.2513]], "relaxed_in": "r²SCAN", "starting_structure": "a calculated one from the Open Quantum Materials Database"}, "ground_state": {"method": "r²SCAN", "program": "our DFT code", "energy_above_hull_meV_per_atom": 3, "magnetic_order": "none"}, "notes_on_the_results": {"notes": ["VASP then ran HSE06 on three of the defect's structures and on the perfect cell, with the atoms held. Those are the states that were stable in r²SCAN or might become so, and the hybrid hasn't tested any other charge. The valence-band top is the perfect cell's highest level, moved by r²SCAN's step from its k-point to the true top, and the gap of 1.0 eV is HSE06's by our DFT code.", "As the Fermi level rises through the gap, the defect's charge goes from +1 to 0. (+1/0) is shallow: no deeper state of its electron was found, and a hydrogen-like model with a calculated band mass of 0.083 free-electron masses binds it by under 0.01 eV. No negative state was found to be stable in the gap (though the crossing (+1/−1) lies only 0.36 eV inside the conduction band).", "Counting from the valence-band top, the study from r²SCAN's energies, in the same gap, has (+1/0) shallow, under 0.01 eV from the conduction-band bottom by a hydrogen-like model.", "At a charge of +1, it has 2 P at 2.50 Å and 2 As at 2.60 Å, where Ge had 2 P at 2.35 Å and 2 As at 2.44 Å.", "The remaining notes are on the crystal's structure and ground state.", "At its size, the gap in r²SCAN is typically 20 to 40% too narrow, by our tests, and can be under half the real one."]}, "run_times": {"this_property": ["Our DFT code, r²SCAN single point (8 atoms, 60 k-points): 8 s on 4 vCPUs (AMD EPYC).", "Our DFT code, HSE06 single point with band energies (8 atoms, 75 k-points, bands at 3 k-points): 78 s on 16 vCPUs (AMD EPYC).", "Our DFT code, r²SCAN single point with band energies (8 atoms, 5×5×5 k-mesh, bands at 4 k-points): 14 s on 4 vCPUs (AMD EPYC).", "Our DFT code, r²SCAN DFPT Γ-point phonons, permittivity and Born charges with their ground state (8 atoms, 200 k-points, further k-points of its own for the field's response): 4.7 min on 16 vCPUs (AMD EPYC).", "pydefect, finite-size charge corrections, 9 runs: 2 to 3 s each on 4 vCPUs, summing to 20 s.", "Its runs, timed or not, include those on the perfect crystal, and the semilocal search for the defect's structures."]}}